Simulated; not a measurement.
{"formula": "BiSbTe3", "space_group": "P2/m", "property": "a dopant's or impurity's charge states, levels and formation energy", "of": {"defect": "Mn on Bi's site"}, "series": ["Guests on Bi's site in BiSbTe3 (P2/m)", "Mn on Bi's site in different crystals"], "results": {"r²SCAN+rVV10": {"method": {"name": "r²SCAN+rVV10 supercell at one k-point, searched from several starting structures in PBEsol, corrected for its size, and set against HSE06's band edges, with the energies of the states that are stable or nearly so from a larger supercell of 100 atoms at four k-points", "program": "VASP 6.6.1 for the supercells and the alignment of the band edges, and our DFT code for the host's permittivities, gap in HSE06 and competing phases, with our own scripts for the search, the relaxations and the size correction", "known_error": "As it's run here, against 45 measured levels of 3d metals on a site (19 in Si or Ge), this method was 0.21 eV off on average, or 17% of the gap (101% at worst), and mostly too high, where guessing mid-gap is 24% off. Any that it didn't find in the gap (8) count as at its edge. That missed our pass mark, since it often mistook the change from one guest to another. As it's run here, 30 levels of 3d metals were 0.19 eV from measured ones on average, or 22% of their mean depth, and mostly too high. Any that it didn't find in the gap (1) count as at its edge. For impurities of all sorts it missed our pass mark in Ge, since it lacked over a fifth of the levels and it often mistook the change from one guest to another: 29 levels were 24% of the gap off on average, and mostly too high. The tests of the method as it's run here weren't blind: the calculation, and our rules for which values count, were refined after results on those cases had been seen, though nothing was fitted to them. With earlier builds and no larger supercell, a blind test passed our mark on 28 levels of Ti to Cu, nearly all in tetrahedral semiconductors, whose depths were 0.18 eV from measured ones on average (21% of the mean depth), though both in gaps of over 3.5 eV were 0.8 eV too high. Formation energies were checked only for 8 interstitial 3d metals in Si, and were 0.43 eV (16%) from measured ones on average, and mostly too low.", "formation_energies": "They are VASP's, all raised by 0.01 eV, which is our DFT code's difference from it on single points at a charge of −1, each with its own elements. That is because VASP's PAW files here are lighter."}, "values": {"host_band_gap_in_HSE06_eV": 0.6, "stable_charges": [0, -1], "further_charges_may_be_stable": true, "transition_levels": [{"charges": "0/-1", "above_valence_band_eV": null, "below_conduction_band_eV": null}], "formation_energy_with_fermi_level_at_valence_band_top_eV": {"0": null, "-1": 0.37}, "formation_energy_with_fermi_level_in_mid_gap_eV": 0.07, "growth_for_these_energies": {"favours_the_defect": "most", "chemical_potentials_from_elements_at_0_K_eV": {"Mn": -1.18, "Bi": -0.55}, "in_equilibrium_with": ["solid Bi₂Te₃ from the Materials Project", "solid MnTe₂ from the Materials Project", "solid MnTe from our own calculations"]}, "unpaired_electrons": {"-1": 5}}, "bader_charges": {"method": "Bader's partition of r²SCAN+rVV10's density in our DFT code, on VASP's structures and spins, in units of e. They are usually much smaller than formal charges.", "by_the_cell's_charge": {"−1": {"guest": 0.99, "atom_that_it_replaces": 0.77, "nearest_neighbours": [{"element": "Te", "count": 6, "mean_charge": -0.59, "in_the_perfect_crystal": -0.5}]}}}, "second_code": {"method": "Our DFT code repeated the stable states in r²SCAN+rVV10 as single points on VASP's structures and spins, with its own PAW files and its own energies of the elements. It then searched each for a lower electronic state, with the spin free and the atoms held. The structures, the band edges, any change in a larger supercell and any hydrogen-like estimate are taken from the first calculation, so those aren't checked.", "formation_energy_from_the_elements_in_mid_gap": {"VASP_eV": -0.56, "dft_eV": -0.56, "difference_as_percent": 0.9}, "search_by_charge": {"−1": "It found no state more than 0.05 eV lower."}}}, "HSE06": {"method": {"name": "HSE06 supercell at one k-point, with the atoms relaxed from where r²SCAN+rVV10 left them after a search in PBEsol, and corrected for its size, with r²SCAN+rVV10's changes of energy in a larger supercell of 100 atoms at four k-points", "program": "Our DFT code, after the semilocal runs in VASP 6.6.1, with our own scripts for the search, the relaxations and the size correction", "known_error": "As it's run here, against 45 measured levels of 3d metals on a site (19 in Si or Ge), this method was 0.18 eV off on average, or 16% of the gap (101% at worst), where guessing mid-gap is 24% off. Any that it didn't find in the gap (7) count as at its edge. That missed our pass mark, since it often mistook the change from one guest to another. As it's run here, 30 levels of 3d metals were 0.18 eV from measured ones on average, or 21% of their mean depth. Any that it didn't find in the gap (5) count as at its edge. For impurities of all sorts it missed our pass mark in Ge, since it lacked over a fifth of the levels and it often mistook the change from one guest to another: 30 levels were 24% of the gap off on average, and mostly too high. The tests of the method as it's run here weren't blind: the calculation, and our rules for which values count, were refined after results on those cases had been seen, though nothing was fitted to them."}, "values": {"host_band_gap_eV": 0.63, "stable_charges": [0, -1], "further_charges_may_be_stable": true, "transition_levels": [{"charges": "0/-1", "above_valence_band_eV": null, "below_conduction_band_eV": null}]}}, "DD-RSH-CAM": {"method": {"name": "DD-RSH-CAM supercell at one k-point, with the atoms relaxed from where r²SCAN+rVV10 left them after a search in PBEsol, and corrected for its size, with r²SCAN+rVV10's changes of energy in a larger supercell of 100 atoms at four k-points", "program": "Our DFT code, after the semilocal runs in VASP 6.6.1, with our own scripts for the search, the relaxations and the size correction", "known_error": "As it's run here, against 42 measured levels of 3d metals on a site (19 in Si or Ge), this method was 0.23 eV off on average, or 19% of the gap (89% at worst), where guessing mid-gap is 24% off. Any that it didn't find in the gap (7) count as at its edge. That missed our pass mark, since it often mistook the change from one guest to another. It gave no value for 3 more. As it's run here, 27 levels of 3d metals were 0.44 eV from measured ones on average, or 51% of their mean depth. We count that as a miss. Any that it didn't find in the gap (7) count as at its edge. It gave no value for 3 more, which may be the harder ones. For impurities of all sorts it missed our pass mark in Ge, since it lacked over a fifth of the levels and it often mistook the change from one guest to another: 30 levels were 23% of the gap off on average, and mostly too high. The tests of the method as it's run here weren't blind: the calculation, and our rules for which values count, were refined after results on those cases had been seen, though nothing was fitted to them."}, "values": {"host_band_gap_eV": 0.47, "stable_charges": [0, -1], "further_charges_may_be_stable": true, "transition_levels": [{"charges": "0/-1", "above_valence_band_eV": null, "below_conduction_band_eV": null}]}}}, "agreement": "The functionals r²SCAN+rVV10, HSE06 and DD-RSH-CAM agree that this defect can turn negative (an acceptor level), and that it is stable at a charge of 0 and −1. A level counts here however deep it is, and needn't dope the crystal. Further charges may be stable in each. No level has a value in two of them. Levels that aren't settled in r²SCAN+rVV10, HSE06 and DD-RSH-CAM are left out of this comparison, and may differ more. These results aren't independent: the hybrids start from r²SCAN+rVV10's structures and spins, or from each other's, and try no other charge, and r²SCAN+rVV10 takes HSE06's band edges.", "formation_energy_from_the_elements_in_mid_gap": {"about": "The guest comes from its element at 0 K, and any atom that it replaces returns to its own, so no compound limits their chemical potentials. The Fermi level is in the middle of HSE06's gap, and each method has its own lowest charge there. The elements have r²SCAN's structures and magnetic orders in each method, but for weak moments and moves worth under 0.05 eV, and any change that r²SCAN found in a larger supercell is added in each. Unless it's noted otherwise, the r²SCAN and rev-vdW-DF2 values are VASP's, shifted by our DFT code's difference from it on single points in r²SCAN. The HSE06 value comes from the same code and supercells as its levels, with no dispersion forces. The rev-vdW-DF2 value comes from single points in VASP on r²SCAN's structures and spins, at each charge within 0.5 eV of the lowest in r²SCAN. HSE06's and rev-vdW-DF2's formation energies haven't been checked against measurements.", "r²SCAN+rVV10": {"program": "VASP, shifted towards our DFT code", "charge": -1, "energy_eV": -0.56}, "HSE06": {"no_value": "It isn't settled in this method."}, "rev-vdW-DF2": {"program": "VASP, shifted towards our DFT code", "charge": -1, "energy_eV": 0.27}, "agreement": {"on_the_sign": "they disagree", "spread_eV": 0.83, "spread_as_percent_of_the_mean_size": 200}}, "explaining_quantities": {"about": "These are for the first supercell, and the charges that came out stable, except those whose energy is only an estimate. Each functional relaxes from the last one's structure, and stops once it's predicted to gain under 8 meV more (16 in r²SCAN, after its first step), so distances may be a few hundredths of an Å off its own minimum, or still the last one's. One k-point can split bonds that should be equal, by as much as 6% for a soft centre in a narrow gap, and so a splitting of that size doesn't show a real distortion. A guest's move off its site may be false too. Orbitals are Kohn–Sham ones at the supercell's one k-point, which misses the band edges, and count from that functional's own valence-band top with no correction for the cell's charge, so they aren't transition levels. The nearest atoms needn't all be bonded.", "host_band_edges_on_r²SCAN+rVV10's_structure_with_the_mean_potentials_aligned": {"r²SCAN+rVV10": {"valence_band_top_eV": 0.0, "conduction_band_bottom_eV": 0.44}, "HSE06": {"valence_band_top_eV": -0.16, "conduction_band_bottom_eV": 0.44}}, "host_static_permittivity_in_r²SCAN_principal_values": [27.1, 157.0, 159.9], "r²SCAN+rVV10": {"moments_and_shares": "within VASP's atomic spheres", "nearest_atoms_of_the_replaced_atom_Å": {"Te": [3.05, 3.06, 3.09, 3.22, 3.22, 3.24]}, "by_charge": {"-1": {"nearest_atoms_Å": {"Te": [2.89, 2.9, 2.91, 3.0, 3.0, 3.05]}, "guest_off_its_site_Å": 0.16, "largest_move_of_a_host_atom_Å": 0.27, "the_cell's_moment_μB": 5, "moment_on_the_guest_μB": 4.37, "highest_filled_orbital": {"eV": -0.19, "percent_on_the_guest": 6}, "lowest_empty_orbital": {"eV": 0.7, "percent_on_the_guest": 1}}}}, "HSE06": {"moments_and_shares": "Hirshfeld's and Voronoi's, in our DFT code", "nearest_atoms_of_the_replaced_atom_Å": {"Te": [3.04, 3.06, 3.08, 3.21, 3.21, 3.23]}, "by_charge": {"-1": {"is_settled": false, "nearest_atoms_Å": {"Te": [2.91, 2.92, 2.93, 3.02, 3.03, 3.06]}, "guest_off_its_site_Å": 0.14, "largest_move_of_a_host_atom_Å": 0.24, "the_cell's_moment_μB": 5, "moment_on_the_guest_μB": 4.6, "highest_filled_orbital": {"eV": -0.21, "percent_on_the_guest": 1}, "lowest_empty_orbital": {"eV": 0.96, "percent_on_the_guest": 1}}}}, "DD-RSH-CAM": {"moments_and_shares": "Hirshfeld's and Voronoi's, in our DFT code", "nearest_atoms_of_the_replaced_atom_Å": {"Te": [3.05, 3.06, 3.09, 3.22, 3.22, 3.24]}, "by_charge": {"-1": {"is_settled": false, "nearest_atoms_Å": {"Te": [2.94, 2.96, 2.96, 3.05, 3.06, 3.09]}, "guest_off_its_site_Å": 0.13, "largest_move_of_a_host_atom_Å": 0.2, "the_cell's_moment_μB": 5, "moment_on_the_guest_μB": 4.74, "highest_filled_orbital": {"eV": -0.24, "percent_on_the_guest": 1}, "lowest_empty_orbital": {"eV": 0.78, "percent_on_the_guest": 1}}}}}, "structure": {"host": {"relaxed_in": "r²SCAN+rVV10", "relaxed_by": "our DFT code", "cell": {"a": 7.526, "b": 4.339, "c": 10.692, "beta": 103.61}, "sites": [["Bi", "2m", 0.3967, 0, 0.1951], ["Sb", "2n", 0.1013, 0.5, 0.8084], ["Te", "1a", 0, 0, 0], ["Te", "1e", 0.5, 0.5, 0], ["Te", "2m", 0.2064, 0, 0.646], ["Te", "2n", 0.2771, 0.5, 0.3604]], "starting_structure": "an ordered model of a disordered alloy, made by putting other elements into a structure from the Materials Project or the Crystallography Open Database and relaxing it with the learned potential PET-OMat"}, "defect_in_r²SCAN+rVV10": {"supercell_vectors_Å": [[-7.526, 8.678, 0.004], [5.016, 4.339, 10.388], [2.51, 8.678, -10.393]], "the_16_nearest_atoms_from_the_guest_by_charge_Å": {"-1": [["Te", -1.21, -2.0, 1.7], ["Te", 2.39, -0.01, 1.64], ["Te", -1.21, 2.01, 1.71], ["Te", 1.18, 2.07, -1.82], ["Te", 1.17, -2.08, -1.83], ["Te", -2.44, -0.01, -1.84], ["Sb", -3.7, -2.13, 0.11], ["Sb", -3.69, 2.16, 0.11], ["Bi", 0.0, -4.28, 0.16], ["Sb", 3.72, -2.14, 0.12], ["Sb", 3.72, 2.14, 0.11], ["Bi", -0.05, 4.31, 0.16], ["Bi", 2.5, 0.0, -3.91], ["Sb", -1.31, 2.18, -3.89], ["Sb", -1.28, -2.19, -3.9], ["Te", -4.92, 0.0, 1.81]]}}}, "notes": {"on all the methods": ["Charges from +4 to −2 were calculated, in a supercell of 50 atoms whose images lie 11.5 Å apart. There, at one mean-value k-point, away from Γ, VASP relaxed 72 defect structures with PBEsol, and then, with r²SCAN+rVV10, the best at each charge that the defect held. A relaxation stops, often at its first step in the second functional, once it is predicted to gain under 4 meV more in the first or 8 meV in the second (16 after its first step), and that gain is counted. One that runs out of steps may have up to 50 meV left. The size correction (after Kumagai and Oba) uses a static permittivity of 27 to 160 by axis. Across a direct gap of only 0.47 eV that permittivity may be too large, and so the correction too small. It may also be unconverged. Of the structures in PBEsol, 12 began from random distortions, at charges of +1, 0 and −1. Where PBEsol left other forms near the best there, the lowest few were relaxed in r²SCAN+rVV10 too. That stage found no clearly lower state that is counted.", "Only the nearest neighbours are listed, so longer bonds may be left out.", "Every value leaves out spin–orbit coupling, which in r²SCAN+rVV10 narrows the host's gap by 0.35 eV (78%).", "The host was relaxed with its symmetry kept. On a coarser k-mesh that both codes took, VASP's gap with the supercell's PAW files differs from our DFT code's in HSE06 by −0.069 eV (−11.4%), and in DD-RSH-CAM by −0.055 eV (−11.9%). The conduction-band bottom is set by our DFT code's gap, so depths below it from VASP's cells would change by as much against VASP's own.", "DD-RSH-CAM's share of exact exchange comes from the electronic permittivity in r²SCAN, and wasn't made self-consistent. Fitted to the screening in the random-phase approximation on r²SCAN's bands, its inverse range is 1.17 Å⁻¹.", "Spin–orbit coupling closes the host's gap in r²SCAN, or nearly does, and may invert its bands, so that gap's change may understate how far the edges move.", "The search can still miss a lower structure. In 91 settled defects of a random sample, twelve further random starting structures at each charge that they held lowered the least energy at some Fermi level by over 0.1 eV in 11, in r²SCAN's first supercell. The median of those falls was 0.4 eV (17% of the gap), and the largest 1.9 eV. Counting unstable charges too, 27 of 424 states fell by over 0.1 eV. This record's values include no such further random structures.", "To scale any error here, 0.1 eV is 17% of this crystal's gap in HSE06. The tests and other runs of ours that the methods' notes cite mostly used earlier builds of the programs."], "on r²SCAN+rVV10": ["Aligned by the mean electrostatic potential, HSE06's valence-band top lies 0.16 eV below r²SCAN+rVV10's, and its conduction-band bottom 0.01 eV above r²SCAN+rVV10's, whose gap is 0.44 eV with the supercell's settings. Unless it is said below, a deep level stays put while those edges move, so its depth changes by that edge's shift.", "With r²SCAN+rVV10, VASP also relaxed the states that are stable or nearly so in a larger supercell, of 100 atoms whose images lie 15.1 Å apart, and corrected them likewise. That changed their energies by +0.12 eV at 0 and +0.02 eV at −1. In that cell they and the perfect crystal were last relaxed with four k-points in place of one, which by itself changed their energies by up to 0.01 eV, except that a state with a trapped or a widely spread carrier kept one, and takes that change from a state without it. The results include those changes, while the structures are the first cell's. Any other charge takes the change of the nearest one that was repeated. Counting from the valence-band top, the first cell alone gave (0/−1) not settled.", "The level (0/−1) isn't given: a further hole may well be held like the one before it, but this method can't show how deeply. It isn't known whether the defect can turn positive.", "At a charge of −1, with five unpaired electrons and 96% of the atoms' spin on one Mn, it has 6 Te at 2.89 to 3.05 Å, where Bi had 6 Te at 3.06 to 3.23 Å.", "These energies put the crystal 2 meV per atom above its competing phases of other formulas, which is within the functional's error, so it is taken as level with them, which narrows the chemical potentials' range or fixes them.", "Where Mn has a partly filled d or f shell, its levels are less sure, since r²SCAN misplaces such a shell.", "These further numbers aren't settled. By r²SCAN+rVV10's own states, at +4, +2, +1, 0, −1 and −2, (0/−1) lies 0.27 eV inside the valence band. A carrier in a wide orbital is counted from its band edge there, and moves with it from r²SCAN to HSE06. The energy of so spread a hole depends on the cell. At its one k-point, the perfect crystal's highest filled level lies 0.22 eV below the valence-band top.", "These numbers aren't settled, and are only for information. With the Fermi level at the valence-band top, the formation energy came out at 0.37 eV or less at a charge of 0. A bound isn't a run's energy, but that of the next charge with a weakly bound carrier added.", "With the Fermi level at the valence-band top, the formation energy is 1.27 eV at a charge of +2 and 0.87 eV at +1. By these runs those charges are never stable, and in a larger cell the defect may not keep them.", "No formation energy is given at a charge of +4 or −2, where the spin that lay lowest in PBEsol had some of its charge in a band, so that the one that was kept may be an excited state.", "With the Fermi level less than 0.23 eV below the conduction-band bottom its energy is below zero, so it would form until it had pushed the Fermi level back.", "The chemical potentials rest on energies at 0 K in r²SCAN+rVV10, by our DFT code, of the elements, the host and any competing phases, each relaxed within its symmetry and searched for lower magnetic states in small cells. Those phases were picked from lists of known and predicted crystals by earlier calculations and learned potentials' estimates, so one may have been missed. Unmeasured cells that seem to be only the host with a little of the guest weren't counted."], "on HSE06": ["Our DFT code then relaxed the perfect cell and eight of the defect's structures in HSE06, on the same lattice but without dispersion forces. The perfect cell's atoms moved by up to 0.05 Å, which gained 0.05 eV, and the defect's structures were given the same moves beforehand. The valence-band top and the gap of 0.63 eV are HSE06's by our DFT code for the crystal's own cell, whose atoms were relaxed likewise, but on a k-mesh and with its symmetry kept. That widened the gap by 0.03 eV.", "At each structure's end our DFT code searched for a lower electronic state, with the net spin free. The atoms were held in that search, so it can miss a state that is lower only once they have moved. At a charge of −2 it found a state 2.74 eV lower, with a net moment of 4.0 μB, which isn't counted, since a carrier is in a band or a wide orbital there, which gains too much by exchange with itself in so small a cell.", "With r²SCAN+rVV10, VASP also relaxed the states that are stable or nearly so in a larger supercell, of 100 atoms whose images lie 15.1 Å apart, and corrected them likewise. That changed their energies by +0.12 eV at 0 and +0.02 eV at −1. In that cell they and the perfect crystal were last relaxed with four k-points in place of one, which by itself changed their energies by up to 0.01 eV, except that a state with a trapped or a widely spread carrier kept one, and takes that change from a state without it. HSE06 wasn't run in that cell, and its energies at those charges are given the same changes. Any other charge takes the change of the nearest one that was repeated.", "As the Fermi level rises through the gap, the defect's charge goes from 0 to −1. (0/−1) isn't settled: at a charge of 0, a further hole may well be held like the one before it, but this method can't show by how much. It isn't known whether the defect can turn positive.", "Counting from the valence-band top, the study from r²SCAN+rVV10's energies, in HSE06's gap of 0.60 eV on r²SCAN's structure, has (0/−1) not settled.", "At a charge of −1, with five unpaired electrons and 92% of the atoms' spin on one Mn, it has 6 Te at 2.91 to 3.06 Å, where Bi had 6 Te at 3.06 to 3.22 Å.", "In HSE06 some of the charge is in a band at a charge of +4, +2, +1 and 0, so those are left out.", "The defect's own relaxation in HSE06 gained 0.03 eV at −1 and 0.07 eV at −2.", "Where Mn has a partly filled d or f shell, its levels are less sure, since its starting structures and spins come from semilocal functionals, and a hybrid too can misplace such a shell.", "These further numbers aren't settled. A state at a charge of 0 isn't counted, since some of the charge is in a band. If it is counted, then by HSE06's own states, at +4, +2, +1, 0, −1 and −2, (0/−1) lies 0.22 eV inside the valence band. The energy of so spread a hole depends on the cell. At its one k-point, the perfect crystal's highest filled level lies 0.21 eV below the valence-band top, and the hole gains up to 0.08 eV by exchange with itself."], "on DD-RSH-CAM": ["Our DFT code then relaxed the perfect cell and eight of the defect's structures in DD-RSH-CAM, on the same lattice but without dispersion forces. The perfect cell's atoms moved by up to 0.02 Å, which gained 0.00 eV, and the defect's structures were given the same moves beforehand. The valence-band top and the gap of 0.47 eV are DD-RSH-CAM's by our DFT code for the crystal's own cell, whose atoms were relaxed likewise, but on a k-mesh and with its symmetry kept. That widened the gap by 0.01 eV. DD-RSH-CAM's share of exact exchange falls from 100% at short range to 3% at long range, which is the inverse of the crystal's electronic permittivity, and is half way between at 0.4 Å.", "At each structure's end our DFT code searched for a lower electronic state, with the net spin free. The atoms were held in that search, so it can miss a state that is lower only once they have moved. At a charge of −2 it found a state 5.13 eV lower, with a net moment of 6.0 μB, which isn't counted, since a carrier is in a band or a wide orbital there, which gains too much by exchange with itself in so small a cell.", "With r²SCAN+rVV10, VASP also relaxed the states that are stable or nearly so in a larger supercell, of 100 atoms whose images lie 15.1 Å apart, and corrected them likewise. That changed their energies by +0.12 eV at 0 and +0.02 eV at −1. In that cell they and the perfect crystal were last relaxed with four k-points in place of one, which by itself changed their energies by up to 0.01 eV, except that a state with a trapped or a widely spread carrier kept one, and takes that change from a state without it. DD-RSH-CAM wasn't run in that cell, and its energies at those charges are given the same changes. Any other charge takes the change of the nearest one that was repeated.", "As the Fermi level rises through the gap, the defect's charge goes from 0 to −1. (0/−1) isn't settled: at a charge of 0, a further hole may well be held like the one before it, but this method can't show by how much. It isn't known whether the defect can turn positive.", "Counting from the valence-band top, the study from r²SCAN+rVV10's energies, in HSE06's gap of 0.6 eV, has (0/−1) not settled.", "At a charge of −1, with five unpaired electrons and 95% of the atoms' spin on one Mn, it has 6 Te at 2.94 to 3.09 Å, where Bi had 6 Te at 3.06 to 3.23 Å.", "In DD-RSH-CAM some of the charge is in a band at a charge of +4, +2, +1 and 0, so those are left out.", "The defect's own relaxation in DD-RSH-CAM gained 0.04 eV at −1 and 0.36 eV at −2.", "Where Mn has a partly filled d or f shell, its levels are less sure, since its starting structures and spins come from semilocal functionals, and a hybrid too can misplace such a shell.", "These further numbers aren't settled. A state at a charge of 0 isn't counted, since some of the charge is in a band. If it is counted, then by DD-RSH-CAM's own states, at +4, +2, +1, 0, −1 and −2, (0/−1) lies 0.26 eV inside the valence band. The energy of so spread a hole depends on the cell. At its one k-point, the perfect crystal's highest filled level lies 0.23 eV below the valence-band top, and the hole gains up to 0.06 eV by exchange with itself."]}, "run_times": ["HSE06 single point, with a search for lower states, in our DFT code (50 atoms): 312 s on 8 vCPUs (AMD EPYC).", "HSE06 relaxation, with a search for lower states, in our DFT code, 9 runs (50 atoms): 275 to 1,890 s each on 8 vCPUs (AMD EPYC, Intel Xeon).", "HSE06 band edges of the host in our DFT code, 2 runs (10 atoms): 15 to 25 s each on 16 vCPUs (Intel Xeon).", "HSE06 relaxation of the host's own cell in our DFT code (10 atoms): 47 s on 8 vCPUs (AMD EPYC).", "DD-RSH-CAM single point, with a search for lower states, in our DFT code (50 atoms): 811 s on 8 vCPUs (Intel Xeon).", "DD-RSH-CAM relaxation, with a search for lower states, in our DFT code, 9 runs (50 atoms): 355 to 6,043 s each on 8 vCPUs (AMD EPYC, Intel Xeon).", "DD-RSH-CAM band edges of the host in our DFT code, 2 runs (10 atoms): 16 to 29 s each on 16 vCPUs (Intel Xeon).", "DD-RSH-CAM relaxation of the host's own cell in our DFT code (10 atoms): 58 s on 8 vCPUs (AMD EPYC).", "HSE06 single point of a reference in our DFT code, 2 runs (2 to 29 atoms): 48 to 716 s each on 8 vCPUs (AMD EPYC, Intel Xeon).", "r²SCAN+rVV10 single point, with a search for lower states, in our DFT code, 2 runs (50 atoms): 153 to 216 s each on 8 vCPUs (Intel Xeon).", "r²SCAN+rVV10 single point of a reference in our DFT code, 2 runs (2 to 29 atoms): 7 to 79 s each on 8 vCPUs (AMD EPYC, Intel Xeon)."]}